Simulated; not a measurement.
{"formula": "BaAu2Ge2", "space_group": "I4/mmm", "property": "electric field gradients and quadrupole couplings", "method": {"name": "r²SCAN", "program": "dft", "known_error": "These runs use's own PAW data, which differ from the ground state's."}, "notes": ["The gradients are for atoms at rest. Vzz is the tensor's principal value of largest size. A coupling is the size of eQVzz/h, for the isotope's tabulated quadrupole moment Q (Stone, IAEA, INDC(NDS)-0833, 2021).", "Spin–orbit coupling is left out, which can move the gradients at and beside Au. In our tests it moved some heavy elements' by next to nothing, and Bi's in Bi₂Se₃ by over half."], "caution": "Some of these results are doubtful; see the notes after them.", "structure": {"cell": {"a": 4.664, "c": 10.506}, "sites": [["Ba", "2a", 0, 0, 0], ["Au", "4d", 0, 0.5, 0.25], ["Ge", "4e", 0, 0, 0.3746]], "relaxed_in": "r²SCAN", "starting_structure": "a calculated one from the Materials Project"}, "values": {"sites": {"Ba": {"Vzz_1e21_V_per_m2": -1.2, "asymmetry": 0.0, "isotope": "137Ba", "quadrupole_coupling_size_MHz": 6.87, "highest_NQR_line_MHz": 3.44}, "Au": {"Vzz_1e21_V_per_m2": -1.23, "asymmetry": 0.0, "Vzz_axis": "along c", "isotope": "197Au", "quadrupole_coupling_size_MHz": 16.2, "highest_NQR_line_MHz": 8.11}, "Ge": {"Vzz_1e21_V_per_m2": 5.35, "asymmetry": 0.0, "isotope": "73Ge", "quadrupole_coupling_size_MHz": 25.4, "highest_NQR_line_MHz": 4.23}}}, "ground_state": {"method": "r²SCAN", "program": "dft", "energy_above_hull_meV_per_atom": 14, "magnetic_order": "none"}, "notes_on_the_results": {"notes": ["By Löwdin's projections in the DFT code, Au's d orbitals hold 9.62 electrons, and dxy + dx²−y² − (dxz + dyz)/2 − dz² is +0.01, with z along the axis of Vzz. These counts move charge from anions to cations, so they compare only between sites with like neighbours, and to about 0.03 electron. A positive imbalance makes Vzz more positive, but uneven p orbitals, which aren't counted, often outweigh it.", "The gradient at Au is less sure than the known error says. Those of linear gold(I) were 11 to 38% too small, and those of square-planar gold(III) up to 1.9 mm/s off, most of all where the measured one is near zero.", "At Ba and Ge, a coarser mesh of k-points may change the gradient by up to a quarter, or by 0.04 × 10²¹ V/m² where it is small.", "The remaining notes are on the crystal's structure and ground state.", "Another structure of this formula, one built by analogy with a form of BaAu₂Sn₂, in space group P4/nmm, lies 5 meV per atom below the crystal."]}, "run_times": {"this_property": ["r²SCAN single point with electric field gradients (5 atoms, 3,888 k-points): 16 s on 4 vCPUs (Intel Xeon).", "r²SCAN single point with electric field gradients on a coarser k-mesh as a check (5 atoms, 1,600 k-points): 31 s on 4 vCPUs (Intel Xeon).", "r²SCAN single point (5 atoms, 864 k-points): 23 s on 4 vCPUs (Intel Xeon).", "Together these used 4.7 vCPU-minutes."]}}